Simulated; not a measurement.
{"formula": "KNa11", "space_group": "P6/mmm", "property": "relaxed structure and formation energy", "method": {"name": "r²SCAN", "program": "dft", "known_error": "On alloys and other crystals with few anions or none in our tests, it missed measured formation enthalpies by 0.05 eV per atom and volumes by 1.5% on average. Its competing phases and elements may have used any of our builds. Put on one zero, their energies agreed within 0.13 meV per atom in nine of ten, but about one magnetic run in fifty ended in another state."}, "notes": ["A learned potential took the relaxation's first steps, and DFT finished it. No distortion of lower symmetry was looked for, except any that an order of spins or orbitals brings, so the crystal may be unstable against one.", "The hull is built from a list of measured and predicted phases of these elements, in the same method. Most of those were relaxed by a learned potential and then loosely by DFT, which in a few left the potential's cell as it was.", "The states at the Fermi level are averaged over about 0.1 eV.", "A label such as Na1 counts that element's sites, in the structure's order.", "The formation energy is relative to bcc K and bcc Na.", "Our list of phases has no other structure of this formula, so none was compared."], "values": {"formation_energy_eV_per_atom": 0.015, "energy_above_hull_meV_per_atom": 16, "cohesive_energy_eV_per_atom": 1.04, "band_gap_eV": 0.0, "states_at_fermi_level_per_eV_per_atom": 0.46, "unenhanced_sommerfeld_coefficient_mJ_per_K2_per_mol_of_atoms": 1.08, "density_g_per_cm3": 1.0, "volume_Å3_per_atom": 40.61, "magnetic_order": "none", "dimensions_of_bonding": 3, "is_polar": false, "nearest_neighbours_Å": {"Na–Na": 3.54, "K–K": 3.75}, "neighbours": {"K": "2 K at 3.75 Å (180° apart) and 12 Na at 4.25 Å", "Na1": "11 Na (3 at 3.54, 2 at 3.75 and 6 at 3.76 Å)", "Na2": "12 Na (2 at 3.54, 2 at 3.75 and 8 at 3.89 Å) [cuboctahedron]", "Na3": "10 Na at 3.75 to 3.89 Å and 2 K at 4.25 Å [anticuboctahedron]"}, "lowest_mixture_of_other_formulas": [{"formula": "Na", "share_of_atoms": 0.75}, {"formula": "KNa2", "space_group": "P6_3/mmc", "share_of_atoms": 0.25, "formation_energy_eV_per_atom": -0.003, "structure_is_from": "the Materials Project"}], "energy_above_that_mixture_meV_per_atom": 16}, "structure": {"cell": {"a": 12.255, "c": 3.747}, "sites": [["K", "1a", 0, 0, 0], ["Na", "2c", "1/3", "2/3", 0], ["Na", "3f", 0.5, 0, 0], ["Na", "6m", 0.1799, 0.3598, 0.5]], "relaxed_in": "r²SCAN", "before_relaxation": {"source": "a calculated one from the Alexandria database", "space_group": "P6/mmm", "cell": {"a": 12.244, "c": 3.67}, "sites": [["K", "1a", 0, 0, 0], ["Na", "2c", "1/3", "2/3", 0], ["Na", "3f", 0.5, 0, 0], ["Na", "6m", 0.18, 0.36, 0.5]]}}, "notes_on_the_results": {"notes": ["The relaxed crystal is itself among the listed phases, one from Alexandria.", "No moments survive from a start with parallel spins."]}, "run_times": {"relaxation_and_ground_state": ["The learned potential PET-MAD, first guess at the structure, which DFT may not use (12 atoms): 12 s on 4 vCPUs (Intel Xeon).", "r²SCAN single point, 3 runs (12 atoms): from 10 s (90 k-points, light settings) to 43 s (24 k-points, spin-polarised) on 4 vCPUs (Intel Xeon), summing to 74 s.", "r²SCAN relaxation, 2 runs (12 atoms, 4 steps): 12 s (208 k-points) and 15 s (90 k-points) on 16 vCPUs (Intel Xeon).", "r²SCAN single point with band energies (12 atoms, 176 k-points, bands at 70 k-points): 10 s on 16 vCPUs (Intel Xeon).", "Together these used 16 vCPU-minutes."]}}